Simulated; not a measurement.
{"formula": "Ge", "space_group": "Fd-3m", "property": "a calculation that gave no result", "of": "the optical frequencies, with the atoms that move in each", "method": {"name": "lattice dynamics at Γ, starting from the crystal as relaxed in r²SCAN-L", "program": "VASP 6.6.1", "in_general": "The harmonic frequencies at the zone centre of the primitive cell are calculated in the ground state's own method and magnetic order, for a metal or an insulator. They leave out the longitudinal shift, anharmonicity and the rest of the zone, so they can't show that a crystal is stable. Against 15 or more crystals' measurements, r²SCAN's and HSE06's highest frequency was typically 2 or 3% off, more if soft. Our DFT code gives the force constants, or VASP the forces on displaced atoms, from which our own scripts take them. The scripts impose the crystal's symmetry and the acoustic sum rule, and find the modes."}, "notes": ["Its times may leave out other runs that it had begun."], "structure": {"origin_choice": 2, "cell": {"a": 5.71}, "sites": [["Ge", "8a", 0.125, 0.125, 0.125]], "relaxed_in": "r²SCAN-L", "starting_structure": "a measured one from the Crystallography Open Database"}, "notes_on_the_results": {"notes": ["The electrons did not reach self-consistency in VASP."]}, "run_times": {"this_calculation": ["VASP, r²SCAN-L forces in one displaced cell for Γ phonons, with its SCF unconverged (2 atoms, 16×16×16 k-mesh): 34 min on 16 vCPUs (AMD EPYC)."]}}